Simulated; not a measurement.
{"formula": "In3GaAs4", "space_group": "P-43m", "property": "core-level shift in X-ray photoemission", "of": {"line": "In 3d", "reference": "indium, in space group 139"}, "method": {"name": "r²SCAN without spin–orbit coupling, with a core electron taken out of one atom in a supercell of 32 atoms, and the valence electrons relaxed (ΔSCF). Our own script subtracts the reference crystal's result", "program": "VASP 6.6.1, with our DFT code and pydefect 0.10.1 for a charged supercell's images", "known_error": "In our tests on 31 lines of mostly covalent crystals with a gap and no oxygen or halogen, it missed the measured shifts by 0.3 eV on average, usually too high, and by about 0.9 in diamond, AlN and ZnS, while in ionic oxides most shifts were about 1 eV too high."}, "notes": ["The hole leaves the supercell charged. The screening part includes a correction of +0.17 eV for its periodic images, with the electrons' permittivity of 13.1 that our DFT code gives in r²SCAN.", "Counted from the valence band's top, as the known error's measurements of such crystals are too, a shift tells as much of that top as of the atom's charge. Counted from the Fermi level, as most spectra are, the line would lie higher by up to that top's real distance from the conduction band. The top is r²SCAN's, whose error differs between kinds of state, so a small shift between two crystals with unlike tops may be the functional's.", "A positive shift is a higher binding energy than the reference's. The initial-state part is from the level's depth in the ground state, and the screening part is positive where the hole is screened less well than in the reference. Satellites, vibrations and surfaces are left out.", "The level's depth is from the crystal's own cell, and the screening part from two runs of the supercell with the same settings, with the hole and without. There the hole's atom is a species of its own, and the others may have softer PAW files.", "The reference was calculated at its measured structure."], "caution": "The crystal's structure or ground state is in some doubt; see the notes after the results.", "values": {"binding_energy_from_the_valence_band_top_eV": 443.9, "binding_energy_shift_eV": 0.0, "initial_state_part_eV": -0.49, "screening_part_eV": 0.5, "counted_from": "the valence band's top", "reference_counted_from": "the Fermi level"}, "structure": {"cell": {"a": 5.973}, "sites": [["In", "3c", 0, 0.5, 0.5], ["Ga", "1a", 0, 0, 0], ["As", "4e", 0.2395, 0.2395, 0.2395]], "relaxed_in": "r²SCAN+rVV10", "starting_structure": "an ordered model of a disordered alloy, made by putting other elements into a structure from the Materials Project or the Crystallography Open Database and relaxing it with the learned potential PET-OMat"}, "ground_state": {"method": "r²SCAN+rVV10", "program": "our DFT code", "energy_above_hull_meV_per_atom": 15, "magnetic_order": "none"}, "notes_on_the_results": {"notes": ["The remaining notes are on the crystal's structure and ground state.", "In r²SCAN+rVV10, a gap as narrow as this crystal's is often half the real one, or less."]}, "run_times": {"this_property": ["Our DFT code, r²SCAN DFPT permittivity and Born charges with their ground state (8 atoms, 256 k-points, 256-point k-mesh for the density and further k-points of its own for the field's response): 31 s on 16 vCPUs (AMD EPYC).", "pydefect, image-charge correction: 2 s on 4 vCPUs (AMD EPYC).", "Its runs, timed or not, include those on its reference."]}}